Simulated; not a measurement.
{"formula": "MnRhIr6", "space_group": "P4/mmm", "property": "relaxed structure and formation energy", "method": {"name": "r²SCAN", "program": "our DFT code", "known_error": "On magnetic metals in our tests, it missed measured formation enthalpies by 0.08 eV per atom and volumes by 2% on average. Its competing phases and elements may have used any of our builds. Put on one zero, their energies agreed within 0.13 meV per atom in nine of ten, but about one magnetic run in fifty ended in another state."}, "notes": ["A learned potential took the relaxation's first steps, and DFT finished it. No distortion of lower symmetry was looked for, except any that an order of spins or orbitals brings, so the crystal may be unstable against one.", "The values with spin–orbit coupling rest on a further run, with no atom moved and the spins started along c. All the others leave it out. In our tests on six compounds, our DFT code and VASP differed by 0.01 eV per atom on average in the coupling's effect on the formation energy.", "The hull is built from a list of measured and predicted phases of these elements, in the same method. Most of those were relaxed by a learned potential and then loosely by DFT, which in a few left the potential's cell as it was.", "In our tests the cohesive energies of 22 transition metals missed by 0.4 eV per atom on average, and a compound carries its elements' errors in proportion.", "The states at the Fermi level are averaged over about 0.1 eV.", "A label such as Ir1 counts that element's sites, in the structure's order.", "The formation energy is relative to antiferromagnetic δ-Mn (lower in r²SCAN than its usual form), fcc Rh and fcc Ir.", "Our list of phases has no other structure of this formula, so none was compared.", "r²SCAN can give a metal moments that are too large, or that the real one lacks, and can choose the wrong order."], "values": {"formation_energy_eV_per_atom": -0.112, "energy_above_hull_meV_per_atom": 30, "cohesive_energy_eV_per_atom": 6.54, "band_gap_eV": 0.0, "states_at_fermi_level_per_eV_per_atom": 1.0, "unenhanced_sommerfeld_coefficient_mJ_per_K2_per_mol_of_atoms": 2.35, "density_g_per_cm3": 19.43, "volume_Å3_per_atom": 14.01, "magnetic_order": "antiferromagnetic", "kind_of_order_is_decided_in_this_method": true, "net_moment_μB_per_formula_unit": 0.0, "formation_energy_with_spin_orbit_eV_per_atom": -0.123, "band_gap_with_spin_orbit_eV": 0.0, "states_at_fermi_level_with_spin_orbit_per_eV_per_atom": 0.93, "dimensions_of_bonding": 3, "is_polar": false, "nearest_neighbours_Å": {"Ir–Ir": 2.7, "Mn–Ir": 2.7, "Rh–Ir": 2.71}, "neighbours": {"Mn": "12 Ir (8 at 2.70 and 4 at 2.71 Å) [cuboctahedron]", "Rh": "12 Ir at 2.71 Å [cuboctahedron]", "Ir1": "8 Ir at 2.70 Å and 4 Mn at 2.71 Å [cuboctahedron]", "Ir2": "4 Rh at 2.71 Å and 8 Ir at 2.71 Å [cuboctahedron]", "Ir3": "2 Mn at 2.70 Å, 8 Ir (2 at 2.70 and 6 at 2.71 Å) and 2 Rh at 2.71 Å [cuboctahedron]"}, "shortest_distances_of_other_pairs_Å": {"Mn–Mn": 3.83, "Rh–Rh": 3.83, "Mn–Rh": 3.83}, "lowest_mixture_of_other_formulas": [{"formula": "MnIr7", "space_group": "Fm-3m", "share_of_atoms": 0.75, "formation_energy_eV_per_atom": -0.144, "structure_is_from": "Alexandria"}, {"formula": "Rh2Ir", "space_group": "Immm", "share_of_atoms": 0.188, "formation_energy_eV_per_atom": -0.025, "structure_is_from": "Alexandria"}, {"formula": "MnIr", "space_group": "P4/mmm", "share_of_atoms": 0.062, "formation_energy_eV_per_atom": -0.471, "structure_is_by_analogy": true}], "energy_above_that_mixture_meV_per_atom": 30}, "structure": {"cell": {"a": 3.826, "c": 7.654}, "sites": [["Mn", "1a", 0, 0, 0], ["Rh", "1b", 0, 0, 0.5], ["Ir", "1c", 0.5, 0.5, 0], ["Ir", "1d", 0.5, 0.5, 0.5], ["Ir", "4i", 0, 0.5, 0.2496]], "relaxed_in": "r²SCAN", "before_relaxation": {"source": "a calculated one from the Alexandria database", "space_group": "P4/mmm", "cell": {"a": 3.844, "c": 7.686}, "sites": [["Mn", "1a", 0, 0, 0], ["Rh", "1b", 0, 0, 0.5], ["Ir", "1c", 0.5, 0.5, 0], ["Ir", "1d", 0.5, 0.5, 0.5], ["Ir", "4i", 0, 0.5, 0.2461]]}}, "run_times": {"relaxation_and_ground_state": ["The learned potential PET-OMat, first guess at the structure, which DFT may not use (8 atoms): 12 s on 4 vCPUs (AMD EPYC).", "Our DFT code, r²SCAN single point, 2 runs (8 atoms, spin-polarised): 22 s (72 k-points) and 31 s (384 k-points, light settings) on 4 vCPUs (AMD EPYC).", "Our DFT code, r²SCAN relaxation, 3 runs (spin-polarised): from 11 s (8 atoms, 384 k-points, 5 steps) to 21 s (16 atoms, 196 k-points, 5 steps) on 16 vCPUs (AMD EPYC), summing to 47 s.", "Our DFT code, r²SCAN single point, 8 runs (spin-polarised): from 10 s (8 atoms, 384 k-points, light settings) to 21 s (16 atoms, 192 k-points, light settings) on 4 vCPUs (AMD EPYC), summing to 2.0 min.", "Our DFT code, r²SCAN single point, 3 runs (16 atoms, spin-polarised): from 14 s (250 k-points, light settings) to 18 s (392 k-points) on 16 vCPUs (AMD EPYC), summing to 50 s.", "Our DFT code, r²SCAN single point with band energies (16 atoms, 392 k-points, bands at 111 k-points, spin-polarised): 47 s on 16 vCPUs (AMD EPYC).", "Our DFT code, r²SCAN single point with density of states (16 atoms, 98 k-points, 784-point k-mesh for the density of states, spin-polarised): 22 s on 16 vCPUs (AMD EPYC).", "Our DFT code, r²SCAN+SOC single point with density of states (16 atoms, 98 k-points, 784-point k-mesh for the density of states): 55 s on 16 vCPUs (AMD EPYC).", "Together these used 71 vCPU-minutes."]}}